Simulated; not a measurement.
{"fragment": "Co(Me-amd)2", "formula": "CoC8H18N4", "covered_by": "Me-amd*, 3 in the cell, or 2.0 a nm²", "abbreviations": {"Me-amd": "N,N'-dimethylacetamidinate, C4H9N2"}, "face": "CoSi₂(111)", "about": "Part of a network of reactions for the thermal atomic layer deposition of CoSi2 on itself. The slab was cut from the crystal at rev-vdW-DF2's lattice (a = 5.349 Å), and is 10.7 Å thick, with its lowest 50% of atoms held and Si outermost. In rev-vdW-DF2 it had the lowest surface energy of 18 endings of 9 low-index faces that aren't polar, each in its smallest cell, at chemical potentials midway between those of the film's equilibria with its two neighbouring solids. In rev-vdW-DF2's tests of this slab with Cl, CO and an adatom, a finer k-mesh than the energies' moved an energy of adsorption by up to 0.02 eV (1.6%), a wider cell (where the site was the same) by 0.01 eV (1.2%), and more held layers by 0.09 eV (7.5%), where the percentages are of those energies' mean size.", "method": "Plane-wave PAW DFT in our DFT code. rev-vdW-DF2 made the structures and vibrations, from starts that learned potentials proposed, and r²SCAN+rVV10, optB88-vdW and RPBE are single points on those structures. optB88-vdW is close kin to rev-vdW-DF2, so their agreement shows little. RPBE has no dispersion, so it binds large fragments too weakly, to the slab and to each other. A star marks what is adsorbed. Energies are electronic, with no zero-point energy unless they say so. PET-MAD ran with D3 dispersion. The slab is Co48Si96, with its lowest 72 atoms held, in a cell of 1.49 nm² by 32.5 Å, with a dipole correction. Its k-mesh is 2×2 shifted for structures and 3×3 shifted for energies, which are extrapolated from a Gaussian smearing of 0.2 eV. Each energy had a search for lower electronic states. rev-vdW-DF2's also tested for a magnet, and the other methods have spin only where it found one. In a bond or a structure the slab's atoms are marked (s) and the layer's (l), and z is from the slab's highest atom under the layer alone. Atoms count as bonded within 1.22 times the sum of their covalent radii plus 0.1 Å, and hollows of different stacking aren't told apart. Wavenumbers are with the slab held still, so by the reduced mass the stretch of a bond to one of its atoms is too low, by up to about half where that atom is much the lighter. The layer is held still too, so the stretch of a heavy atom's bond to one of its light atoms can be several times too low. The layer's copies are spectators, and whatever the equation names is added to them. Every structure has that same count, which stay whole on the slab but are arranged anew, and its energy is taken against the layer alone, as its own search arranged it, which needn't be the lowest way. What is added can squeeze the spectators into the rest of a small cell, which can cost more than on a wide face at this coverage. Only a metal atom that is added, bare or in a complex, may bond to spectators, and not if one of its ligands is their like. Any other bond to one counts as another species, and so as another step. Whether such a layer would form, or last at a process's temperature, isn't tested here.", "the_layer_alone_in_rev-vdW-DF2": {"copies_by_their_bonds": {"N to 1 Co; N to 1 Si": 2, "N to 1 Co and 1 Si; N to 1 Si": 1}}, "known_errors": ["Against 9 binding energies of H, O and small molecules on Ru, Rh and Ir, derived from measurements, the mean absolute error was 0.33 eV (29% of the mean size) in rev-vdW-DF2, 0.49 (43%) in r²SCAN+rVV10, 0.33 (29%) in optB88-vdW and 0.29 (25%) in RPBE. In rev-vdW-DF2, all of them were too strong. RPBE's error is mostly that of NH₃ and two alkanes, which it binds too weakly or not at all. In rev-vdW-DF2, 7 differences between them of over 0.2 eV (0.61 on average) were 25% off, and 100% had the right sign. So rev-vdW-DF2 missed our pass mark (0.2 eV and 25%, with differences under 50% off and 85% right in sign). Trends between faces are barely tested. No measured case had a halogen, a precursor or a large ligand, or was on Mo or a compound.", "In all 26 whole reactions that were checked against tabulated enthalpies (of metal halides, carbonyls and RuO₄), all four methods put the way from the gaseous precursor to the film too far uphill, by a mean 1.6 to 1.9 eV a molecule (47% to 57% of the mean size). Their spread doesn't show this error, and how it's shared among the steps is unknown.", "That check is of clean faces. Among spectators only two values were checked, water's binding among O on Ru and CO's barrier to burning among O on Rh (with 0.44 of a layer, against the measured 0.5), and the mean absolute error was 0.18 eV (20% of the mean size) in rev-vdW-DF2, 0.33 (37%) in r²SCAN+rVV10, 0.18 (21%) in optB88-vdW and 0.27 (30%) in RPBE. These are too few for a pass.", "A lower arrangement may exist. A fragment that is no step's reactant has seldom had such a start.", "Of 161 random states and tops on covered faces, a search twice as long from another seed found one lower by over 0.1 eV for 29 (18%), by 1.12 eV at most, and only a higher one for 25. It found one for 1 of the 2 that had none.", "In 14 random cases with no spin in the narrower cells, VASP's r²SCAN+rVV10 gave the saddles' heights over their two ends within 0.008 eV of this program's on average (1.0% of their mean size), and 0.04 eV at worst."], "search": "The learned potential PET-MAD relaxed 56 starts, and then 32 changes to the lowest. The starts brought the free molecule down onto the layer or into a hole in it, or took its poses from the clean face, so a lower form may lie behind a barrier. Some were set aside, as it broke up (3 starts). Another learned potential relaxed the lowest again. DFT relaxed 4 of the proposed structures.", "reaction": "Co(Me-amd)2(g) → Co(Me-amd)2*", "its_energy_eV": {"covered": {"rev-vdW-DF2": -2.45, "r²SCAN+rVV10": -2.14, "optB88-vdW": -2.76, "RPBE": 0.9, "range": "3.66 eV, 177% of their mean size (0.62 eV without RPBE)", "signs": "differ, but only by RPBE's"}, "clean": {"rev-vdW-DF2": -4.1, "r²SCAN+rVV10": -4.21, "optB88-vdW": -4.09, "RPBE": -1.79}}, "rise_from_the_clean_face_eV": {"rev-vdW-DF2": 1.65, "r²SCAN+rVV10": 2.07, "optB88-vdW": 1.33, "RPBE": 2.69, "range": "1.36 eV, 70% of their mean size (0.74 eV without RPBE)", "signs": "agree"}, "entrance": "PET-MAD pressed the molecule through the layer onto the slab and lifted it off in several ways, and DFT relaxed only the highest point of the lowest one or two, with the height of its centre held and springs that keep its bonds from stretching far, which can raise it. A point whose layer then moved by over 0.8 Å is passed over, so the easiest way in may be lower. It lay 5.1 Å from the slab, and at -0.16 eV against the free molecule in rev-vdW-DF2. So no clear barrier over the gas was seen, but the potential may hide one further in. The layer moved by up to 0.7 Å in that relaxation, so a point further in may lie higher.", "in_rev-vdW-DF2": {"bonded": "Co to 2 Co and 4 Si; N to 1 Si (×2)", "bonded_on_the_clean_face": "Co to 2 Co and 4 Si; N to 1 Si (×2)", "bonds_to_the_slab_Å": {"Co1–Si(s)": [2.22, 2.46, 2.46, 2.52], "Co1–Co(s)": [2.54, 2.56], "N6–Si(s)": [1.89], "N21–Si(s)": [1.91]}, "own_bonds_Å": {"C2–N6": 1.45, "N6–C7": 1.34, "C7–C8": 1.51, "Co1–N12": 2.01, "C7–N12": 1.32, "N12–C13": 1.45, "C17–N21": 1.45, "N21–C22": 1.34, "C22–C23": 1.51, "Co1–N27": 2.0, "C22–N27": 1.32, "N27–C28": 1.45}, "bader_charge_e": -1.26, "bader_charges_e": {"Co1": 0.2, "C2": 0.35, "N6": -1.38, "C7": 1.03, "C8": 0.01, "N12": -1.1, "C13": 0.34, "C17": 0.34, "N21": -1.36, "C22": 1.04, "C23": 0.01, "N27": -1.1, "C28": 0.33}, "work_function_eV": {"the_layer_alone": 2.73, "with_it": 2.22}, "to_the_nearest_spectators_Å": ["H19–H(l) 1.97", "H4–H(l) 2.08", "C17–H(l) 2.42"], "structure_Å": "Co1 0.00 0.00 0.92; C2 -0.76 -4.00 2.79; H3 -0.17 -4.00 3.72; H4 -1.75 -4.43 3.01; H5 -0.28 -4.66 2.07; N6 -0.85 -2.67 2.23; C7 -1.27 -1.64 2.98; C8 -1.77 -1.83 4.39; H9 -1.71 -2.87 4.73; H10 -1.19 -1.20 5.09; H11 -2.82 -1.50 4.48; N12 -1.24 -0.44 2.44; C13 -2.09 0.57 3.05; H14 -3.13 0.22 3.12; H15 -2.10 1.45 2.40; H16 -1.76 0.87 4.06; C17 3.89 -0.76 2.89; H18 3.55 -1.43 3.70; H19 4.56 -0.01 3.33; H20 4.48 -1.34 2.17; N21 2.78 -0.14 2.19; C22 2.00 0.71 2.87; C23 2.33 1.17 4.27; H24 1.51 0.89 4.95; H25 3.26 0.74 4.66; H26 2.41 2.27 4.31; N27 0.89 1.15 2.30; C28 0.31 2.36 2.84; H29 1.04 3.19 2.84; H30 -0.51 2.69 2.19; H31 -0.08 2.25 3.87; Si(s) 0.18 -0.29 -1.51; Co(s) 1.26 1.55 -0.68; Co(s) -1.96 -0.34 -0.66; Si(s) -0.78 -2.27 0.38; Si(s) -0.99 1.72 -0.08; Si(s) 2.42 -0.31 0.32; H(l) 6.46 0.47 3.53; H(l) -3.58 -3.48 3.27; H(l) 2.79 -2.70 1.94"}, "notes": ["Each method takes the free molecule at its own lowest spin, with 1 unpaired electron in rev-vdW-DF2, but 3 in r²SCAN+rVV10. On the surface they all began from rev-vdW-DF2's spin, so one that favours another may bind it too weakly, by up to several tenths of an eV."], "run_times": ["a search for a fragment's layers with the learned potential PET-MAD (249 atoms): 7,604 s on 16 vCPUs (AMD EPYC).", "anneals by molecular dynamics, and relaxations with a learned potential, and not DFT (189 atoms): 117 s on one shared H100.", "relaxations with a learned potential, and not DFT, 2 runs (189 to 220 atoms): 3 s each on one shared H100.", "rev-vdW-DF2 relaxation of a slab in our DFT code, 9 runs (189 to 220 atoms): 240 to 1,577 s each on 16 vCPUs (AMD EPYC, Intel Xeon).", "rev-vdW-DF2 single point on a slab in our DFT code, with a search for lower electronic states, 4 runs (189 atoms): 76 to 1,368 s each on 16 vCPUs (AMD EPYC, Intel Xeon).", "a search for a fragment's poses with the learned potential PET-MAD (175 atoms): 1,896 s on 16 vCPUs (AMD EPYC).", "a search for a fragment's poses among spectators with the learned potential PET-MAD (220 atoms): 3,729 s on 16 vCPUs (Intel Xeon).", "r²SCAN+rVV10 single point on a slab in our DFT code, with a search for lower electronic states, 2 runs (189 atoms): 393 to 603 s each on 16 vCPUs (AMD EPYC, Intel Xeon).", "optB88-vdW single point on a slab in our DFT code, with a search for lower electronic states, 2 runs (189 atoms): 113 to 220 s each on 16 vCPUs (AMD EPYC, Intel Xeon).", "RPBE single point on a slab in our DFT code, with a search for lower electronic states, 2 runs (189 atoms): 129 to 220 s each on 16 vCPUs (AMD EPYC, Intel Xeon).", "rev-vdW-DF2 single point on a slab in our DFT code, with a search for lower electronic states, 3 runs (189 to 220 atoms): 393 to 643 s each on 32 vCPUs (AMD EPYC, Intel Xeon).", "rev-vdW-DF2 force constants of an adsorbate by finite differences in our DFT code, 6 runs (220 atoms): 992 to 3,696 s each on 16 vCPUs (AMD EPYC, Intel Xeon).", "r²SCAN+rVV10 single point on a slab in our DFT code, with a search for lower electronic states, 2 runs (220 atoms): 226 to 1,479 s each on 32 vCPUs (AMD EPYC).", "optB88-vdW single point on a slab in our DFT code, with a search for lower electronic states, 2 runs (220 atoms): 104 to 415 s each on 32 vCPUs (AMD EPYC, Intel Xeon).", "RPBE single point on a slab in our DFT code, with a search for lower electronic states, 2 runs (220 atoms): 54 to 358 s each on 32 vCPUs (AMD EPYC).", "rev-vdW-DF2 relaxation with a molecule's height held in our DFT code, with the learned potential PET-MAD choosing the steps, 2 runs (220 atoms): 1,082 to 2,297 s each on 16 vCPUs (AMD EPYC, Intel Xeon).", "a run of our DFT code that needed more memory (189 atoms): 357 s on 16 vCPUs (Intel Xeon)."]}